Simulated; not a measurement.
{"formula": "SrSO4", "space_group": "Pnma", "property": "band gap", "method": {"name": "HSE06, without phonons or spin–orbit coupling, but for the values that name the coupling", "program": "dft"}, "notes": ["HSE06's band edges were sought on its k-mesh, at points where the ground state's bands lie at or near their edges, and where its own levels pointed to a narrower gap. So a place that symmetry doesn't fix is usually taken from those bands, and is only rough.", "Coordinates of k are in the reciprocal axes of the conventional cell."], "values": {"band_gap_eV": 8.09, "gap_type": "indirect", "valence_top_at": "near k = (0, 0, 0.3)", "conduction_bottom_at": "Γ", "least_direct_gap_eV": 8.17, "least_direct_gap_at": "Γ", "band_gap_with_spin_orbit_eV": 8.09}, "structure": {"cell": {"a": 8.361, "b": 5.353, "c": 6.884}, "sites": [["Sr", "4c", 0.1838, 0.25, 0.1572], ["S", "4c", 0.0629, 0.25, 0.6842], ["O", "4c", 0.1952, 0.25, 0.5421], ["O", "4c", 0.4057, 0.25, 0.9095], ["O", "8d", 0.0781, 0.0249, 0.8104]], "relaxed_in": "r²SCAN", "starting_structure": "a measured one from the Crystallography Open Database"}, "ground_state": {"method": "r²SCAN", "program": "dft", "energy_above_hull_meV_per_atom": 0, "band_gap_eV": 6.98, "magnetic_order": "none"}, "notes_on_the_results": {"notes": ["At their nearest, the two edges' k-points lie 0.27 Å⁻¹ apart.", "Spin–orbit coupling doesn't change the gap in r²SCAN on this structure, and so is taken not to change HSE06's."], "on_the_method": {"known_error": "In our tests on 19 crystals other than halides to which it gave over 6 eV, HSE06 missed the measured gap, mostly an edge of absorption, by 0.65 eV on average, and was usually too narrow."}}, "run_times": {"this_property": ["HSE06 single point with band energies (24 atoms, 24 k-points, bands at 3 k-points): 94 s on 16 vCPUs (AMD EPYC).", "r²SCAN+SOC single point with band energies (24 atoms, 36 k-points, with a search for the band edges): 8.5 min on 16 vCPUs (Intel Xeon).", "Together these used 2.7 vCPU-hours.", "Of these, the runs added for a study of the band edges with spin–orbit coupling used 2.3 vCPU-hours."]}}